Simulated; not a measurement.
{"formula": "Cu2CdGeSe2S2", "space_group": "Fmm2", "property": "relaxed structure and formation energy", "method": {"name": "r²SCAN", "program": "dft", "known_error": "On compounds other than oxides and halides in our tests, it missed measured formation enthalpies by 0.06 eV per atom and volumes by 1.6% on average. Its competing phases and elements may have used any of our builds. Put on one zero, their energies agreed within 0.13 meV per atom in nine of ten, but about one magnetic run in fifty ended in another state."}, "notes": ["A learned potential took the relaxation's first steps, and DFT finished it. No distortion of lower symmetry was looked for, except any that an order of spins or orbitals brings, so the crystal may be unstable against one.", "The hull is built from a list of measured and predicted phases of these elements, in the same method. Most of those were relaxed by a learned potential and then loosely by DFT, which in a few left the potential's cell as it was.", "In our tests the cohesive energies of 22 transition metals missed by 0.4 eV per atom on average, and a compound carries its elements' errors in proportion.", "The formation energy is relative to fcc Cu, hcp Cd, diamond Ge, trigonal Se and orthorhombic S₈.", "Our list of phases has no other structure of this formula, so none was compared.", "r²SCAN puts Cu's and Ag's filled d levels too high, so such a compound's gap is typically 0.6 to 1.1 eV too narrow, and can close."], "caution": "Some of these results are doubtful; see the notes after them.", "values": {"formation_energy_eV_per_atom": -0.463, "energy_above_hull_meV_per_atom": 16, "cohesive_energy_eV_per_atom": 3.43, "band_gap_eV": 0.48, "gap_is_direct": true, "least_direct_gap_eV": 0.48, "density_g_per_cm3": 5.19, "volume_Å3_per_atom": 21.37, "magnetic_order": "none", "dimensions_of_bonding": 3, "is_polar": true, "nearest_neighbours_Å": {"Ge–S": 2.27, "Cu–S": 2.29, "Ge–Se": 2.38, "Cd–S": 2.57}, "neighbours": {"Cu": "2 S at 2.29 Å and 2 Se at 2.43 Å [CuS₂Se₂ tetrahedron, angles 105 to 122°]", "Cd": "2 S at 2.57 Å and 2 Se at 2.64 Å [CdS₂Se₂ tetrahedron, angles 108 to 116°]", "Ge": "2 S at 2.27 Å and 2 Se at 2.38 Å [GeS₂Se₂ tetrahedron, angles 102 to 113°]", "Se": "1 Ge at 2.38 Å, 2 Cu at 2.43 Å and 1 Cd at 2.64 Å", "S": "1 Ge at 2.27 Å, 2 Cu at 2.29 Å and 1 Cd at 2.57 Å"}, "shortest_distances_of_other_pairs_Å": {"Cu–Cd": 3.74, "Cu–Ge": 3.77, "Cu–Cu": 3.97, "Cd–Ge": 3.97}, "lowest_mixture_of_other_formulas": [{"formula": "Cu5Ge2S7", "space_group": "C2", "share_of_atoms": 0.5, "formation_energy_eV_per_atom": -0.427, "structure_is_by_analogy": true}, {"formula": "CdSe", "space_group": "P6_3mc", "share_of_atoms": 0.25, "formation_energy_eV_per_atom": -0.765, "structure_is_from": "the Materials Project"}, {"formula": "Cu5Ge2Se7", "space_group": "C2", "share_of_atoms": 0.2, "formation_energy_eV_per_atom": -0.311, "structure_is_by_analogy": true}, {"formula": "GeSe2", "space_group": "P2_1/c", "share_of_atoms": 0.037, "formation_energy_eV_per_atom": -0.317, "structure_is_from": "the Materials Project"}, {"formula": "Ge", "share_of_atoms": 0.013}], "energy_above_that_mixture_meV_per_atom": 16}, "structure": {"cell": {"a": 7.944, "b": 7.976, "c": 10.792}, "sites": [["Cu", "8b", 0.25, 0.25, 0], ["Cd", "4a", 0, 0, 0.228], ["Ge", "4a", 0, 0, 0.7329], ["Se", "8c", 0, 0.2324, 0.8714], ["S", "8d", 0.2248, 0, 0.6024]], "relaxed_in": "r²SCAN", "before_relaxation": {"source": "a calculated one from the Open Quantum Materials Database", "space_group": "Fmm2", "cell": {"a": 8.022, "b": 8.05, "c": 10.922}, "sites": [["Cu", "8b", 0.25, 0.25, 0], ["Cd", "4a", 0, 0, 0.2309], ["Ge", "4a", 0, 0, 0.732], ["Se", "8c", 0, 0.232, 0.8726], ["S", "8d", 0.2265, 0, 0.6021]]}}, "notes_on_the_results": {"notes": ["With a gap as narrow as this crystal's, r²SCAN can put the wrong valley lowest, as it does in Ge.", "Through its 2 Se and 2 S, Cu shares corners with 4 Cu (Cu–Se/S–Cu 110 to 121°), 4 Cd and 4 Ge. Through its 2 Se and 2 S, Cd shares corners with 8 Cu and 4 Ge. Through its 2 Se and 2 S, Ge shares corners with 8 Cu and 4 Cd.", "No moments survive from a start with parallel spins.", "The band gap is direct, at Γ."]}, "run_times": {"relaxation_and_ground_state": ["The learned potential PET-MAD, first guess at the structure, which DFT may not use (8 atoms): 15 s on 4 vCPUs (Intel Xeon).", "r²SCAN single point, 3 runs (8 atoms): from 15 s (4×4×4 k-mesh, spin-polarised) to 15 s (245 k-points) on 4 vCPUs (AMD EPYC), summing to 45 s.", "r²SCAN relaxation (8 atoms, 5×5×5 k-mesh, 4 steps): 20 s on 4 vCPUs (AMD EPYC).", "r²SCAN single point with band energies, 2 runs (8 atoms, 128 k-points): 16 s (bands at 4 k-points) and 31 s (bands at 136 k-points) on 4 vCPUs (AMD EPYC).", "Together these used 8.5 vCPU-minutes."]}}